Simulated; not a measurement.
{"formula": "LiLaRuH6", "space_group": "P3m1", "property": "relaxed structure and formation energy", "method": {"name": "r²SCAN", "program": "dft", "known_error": "On compounds other than oxides and halides in our tests, it missed measured formation enthalpies by 0.06 eV per atom and volumes by 1.6% on average. Its competing phases and elements may have used any of our builds. Put on one zero, their energies agreed within 0.13 meV per atom in nine of ten, but about one magnetic run in fifty ended in another state."}, "notes": ["A learned potential took the relaxation's first steps, and DFT finished it. No distortion of lower symmetry was looked for, except any that an order of spins or orbitals brings, so the crystal may be unstable against one.", "The hull is built from a list of measured and predicted phases of these elements, in the same method. Most of those were relaxed by a learned potential and then loosely by DFT, which in a few left the potential's cell as it was.", "In our tests the cohesive energies of 22 transition metals missed by 0.4 eV per atom on average, and a compound carries its elements' errors in proportion.", "The formation energy leaves out zero-point energy, which matters with so much hydrogen.", "A label such as H1 counts that element's sites, in the structure's order.", "The formation energy is relative to bcc Li, double hcp La, hcp Ru and H₂ molecules.", "The gap in r²SCAN is typically 20 to 30% too narrow, by our tests."], "structure": {"cell": {"a": 4.804, "c": 4.457}, "sites": [["Li", "1a", 0, 0, 0], ["La", "1b", "1/3", "2/3", 0.4339], ["Ru", "1c", "2/3", "1/3", 0.1039], ["H", "3d", 0.4968, 0.5032, 0.8931], ["H", "3d", 0.8332, 0.1668, 0.3234]], "relaxed_in": "r²SCAN", "before_relaxation": {"source": "a calculated one from the Alexandria database", "space_group": "P3m1", "cell": {"a": 4.788, "c": 4.435}, "sites": [["Li", "1a", 0, 0, 0], ["La", "1b", "1/3", "2/3", 0.4394], ["Ru", "1c", "2/3", "1/3", 0.1119], ["H", "3d", 0.4938, 0.5062, 0.9019], ["H", "3d", 0.8351, 0.1649, 0.3331]]}}, "values": {"formation_energy_eV_per_atom": -0.539, "energy_above_hull_meV_per_atom": 61, "cohesive_energy_eV_per_atom": 3.41, "band_gap_eV": 1.43, "gap_is_direct": true, "least_direct_gap_eV": 1.43, "density_g_per_cm3": 4.72, "volume_Å3_per_atom": 9.9, "magnetic_order": "none", "dimensions_of_bonding": 3, "is_polar": true, "nearest_neighbours_Å": {"Ru–H": 1.7, "Li–H": 2.0, "La–H": 2.45}, "neighbours": {"Li": "9 H (3 at 2.00 and 6 at 2.45 Å)", "La": "12 H (6 at 2.45, 3 at 2.46 and 3 at 2.77 Å) and 3 Ru at 3.14 Å [LaH₁₂ anticuboctahedron]", "Ru": "6 H at 1.70 Å, 3 Li at 2.81 Å and 3 La at 3.14 Å [RuH₆ octahedron]", "H1": "1 Ru at 1.70 Å, 2 Li at 2.45 Å and 2 La at 2.46 and 2.77 Å", "H2": "1 Ru at 1.70 Å, 1 Li at 2.00 Å and 2 La at 2.45 Å"}, "shortest_distances_of_other_pairs_Å": {"Li–La": 3.38}, "lowest_mixture_of_other_formulas": [{"formula": "LaRuH5", "space_group": "P2_1/m", "share_of_atoms": 0.583, "formation_energy_eV_per_atom": -0.505, "structure_is_by_analogy": true}, {"formula": "Li4RuH6", "space_group": "R-3c", "share_of_atoms": 0.306, "formation_energy_eV_per_atom": -0.491, "structure_is_from": "the Materials Project"}, {"formula": "LaH3", "space_group": "P6_3cm", "share_of_atoms": 0.111, "formation_energy_eV_per_atom": -0.683, "structure_is_by_analogy": true}], "energy_above_that_mixture_meV_per_atom": -19}, "notes_on_the_results": {"notes": ["Through its 9 H, Li shares faces with 3 La and 3 Ru, edges with 3 La, and corners with 6 Li. Through its 12 H, La shares faces with 3 Li, 2 La and 3 Ru, edges with 3 Li, and corners with 6 La and 3 Ru. Through its 6 H, Ru shares faces with 3 Li and 3 La, and corners with 3 La.", "The crystal lies 61 meV per atom above another structure of this formula, one from our own calculations in space group F-43m. That structure has a formation energy of −0.601 eV per atom and 10.2 Å³ per atom, and is listed with 9 atoms in its primitive cell. On its own mesh of k-points, that structure's gap is 2.8 eV in r²SCAN.", "No moments survive from a start with parallel spins.", "The band gap is direct, at H."]}, "run_times": {"relaxation_and_ground_state": ["The learned potential PET-MAD, first guess at the structure, which DFT may not use (9 atoms): 19 s on 4 vCPUs (AMD EPYC).", "r²SCAN single point, 2 runs (9 atoms): 9 s (150 k-points, spin-polarised) and 14 s (486 k-points) on 4 vCPUs (Intel Xeon).", "r²SCAN relaxation (9 atoms, 150 k-points, 6 steps): 9 s on 4 vCPUs (Intel Xeon).", "r²SCAN single point with band energies, 3 runs (9 atoms, 5×5×5 k-mesh): from 4 s (bands at 9 k-points) to 8 s (bands at 101 k-points) on 4 vCPUs (Intel Xeon), summing to 17 s.", "Together these used 4.5 vCPU-minutes."]}}